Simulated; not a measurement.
{"formula": "Ca6Ga2N", "space_group": "Fm-3m", "property": "electric field gradients and quadrupole couplings", "method": {"name": "r²SCAN", "program": "our DFT code", "known_error": "In our tests on 74 crystals, none a known magnet or with a U, 83 quadrupole couplings lay typically 10% from the measured ones, but small ones can be far off, and in four salts with nearly degenerate d orbitals Fe's Mössbauer splittings were mostly 1.6 to 3 times too large."}, "notes": ["The gradients are for atoms at rest. Vzz is the tensor's principal value of largest size. A coupling is the size of eQVzz/h, for the isotope's tabulated quadrupole moment Q (Stone, IAEA, INDC(NDS)-0833, 2021).", "The gradients are those of the magnetic state, whose order, uneven filling of the orbitals or slight distortion can give a site a gradient or an asymmetry that the structure's symmetry forbids. Where it makes a site's atoms differ, the largest is given. An NQR line leaves out the hyperfine field of that order, which would split it.", "The remaining notes are on the crystal's structure and ground state.", "r²SCAN can give a metal moments that are too large, or that the real one lacks, and can choose the wrong order."], "caution": "The crystal's structure or ground state is in some doubt; see the notes after the results.", "values": {"sites": {"Ca": {"Vzz_1e21_V_per_m2": -3.23, "asymmetry": 0.0, "Vzz_axis": "along ⟨100⟩ (towards a neighbouring N)", "isotope": "43Ca", "quadrupole_coupling_size_MHz": 3.19, "highest_NQR_line_MHz": 0.683}, "Ga": {"Vzz_1e21_V_per_m2": 0.0}, "N": {"Vzz_1e21_V_per_m2": 0.0}}}, "structure": {"cell": {"a": 9.833}, "sites": [["Ca", "24e", 0.2393, 0, 0], ["Ga", "8c", 0.25, 0.25, 0.25], ["N", "4a", 0, 0, 0]], "relaxed_in": "r²SCAN", "starting_structure": "a calculated one from the Alexandria database"}, "ground_state": {"method": "r²SCAN", "program": "our DFT code", "energy_above_hull_meV_per_atom": 26, "magnetic_order": "ferromagnetic", "kind_of_order_is_decided_in_this_method": false}, "repeats": [{"of": "a calculation of field gradients", "report": ["Electric field gradients at Ca, by VASP in r²SCAN, for the crystal at rest. Vzz is the tensor's principal value of largest size, in 10²¹ V/m², and η its asymmetry. C_Q is the size of eQVzz/h, for ⁴³Ca, which has spin 7/2 and Q = −40.8 mb. Every atom is held where it was in our DFT code's calculation of the field gradients.", "Ca: Vzz = −3.18 along ⟨100⟩ (towards a neighbouring N) and η = 0, so ⁴³Ca has C_Q = 3.13 MHz and its highest NQR line at 0.672 MHz.", "Among this site's atoms, Vzz lies along 3 different directions.", "Vzz at other sites: Ga 0 by symmetry, N 0 by symmetry.", "In our tests in r²SCAN, gradients of over 10²¹ V/m² differed between the two codes by 2.5% in the median, and by 14% or more at one site in ten.", "The number of sites follows from the structure, which the repeat holds, so it isn't checked."]}], "notes_on_the_results": {"notes": ["Among the atoms of Ca, Vzz lies along 3 different directions.", "The remaining notes are on the crystal's structure and ground state.", "The magnetic order is undecided, since a rougher run with opposed spins, which are slight within the atomic spheres, ended near or below parallel spins and wasn't followed up."]}, "run_times": {"this_property": ["Our DFT code, r²SCAN single point with electric field gradients (9 atoms, 12×12×12 k-mesh, spin-polarised): 29 s on 16 vCPUs (AMD EPYC).", "Our DFT code, r²SCAN single point with electric field gradients (9 atoms, 9×9×9 k-mesh, spin-polarised): 54 s on 4 vCPUs (AMD EPYC).", "Together these used 11 vCPU-minutes."]}}